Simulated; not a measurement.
{"formula": "Pd8AuP2", "space_group": "C2/m", "property": "plasma frequency and Fermi velocity", "method": {"name": "r²SCAN", "program": "The DFT code and BoltzTraP2 26.3.1", "known_error": "In our tests on 28 metals, its plasma frequencies missed the measured ones by 13% in the median and were mostly too high, most of all in the magnets Fe and FeSn, at 1.7 and 2.6 times the measured."}, "notes": ["BoltzTraP2 interpolated the bands from 16083 irreducible k-points. The sums over the Fermi surface are at 300 K, without spin–orbit coupling. The plasma frequency is Drude's, unscreened. All electrons are taken to have one mean free path λ, which isn't calculated. Correlations that make electrons heavier are left out."], "structure": {"cell": {"a": 7.278, "b": 10.751, "c": 4.405, "beta": 104.19}, "sites": [["Pd", "4g", 0, 0.2513, 0], ["Pd", "4i", 0.3873, 0, 0.1966], ["Pd", "8j", 0.1969, 0.1306, 0.5905], ["Au", "2a", 0, 0, 0], ["P", "4h", 0, 0.3218, 0.5]], "relaxed_in": "r²SCAN", "starting_structure": "a calculated one from the Alexandria database"}, "values": {"plasma_frequency_eV": 4.0, "rms_fermi_velocity_1e5_m_per_s": 4.54, "resistivity_times_mean_free_path_1e-16_ohm_m2": 15.3, "lowest_plasma_frequency_eV": 3.68, "highest_plasma_frequency_eV": 4.31, "resistivity_times_mean_free_path_along_best_axis_1e-16_ohm_m2": 13.7, "resistivity_times_mean_free_path_along_worst_axis_1e-16_ohm_m2": 17.4}, "ground_state": {"method": "r²SCAN", "program": "dft", "energy_above_hull_meV_per_atom": 15, "magnetic_order": "none"}, "notes_on_the_results": {"notes": ["The plasma frequency is 4.31 eV at 15° from [10−1], 3.99 along b and 3.68 at 14° from [101], with a root mean square of 4.00. On their own k-mesh, these sums have 0.45 states per eV and atom at the Fermi level.", "The resistivity times λ is 13.7 × 10⁻¹⁶ Ω m² at 18° from [10−1], 15.3 along b and 17.4 at 10° from [101], with a harmonic mean of 15.3."]}, "run_times": {"this_property": ["r²SCAN single point with band energies, 36 runs (11 atoms, 288 k-points): from 13 s (bands at 128 k-points) to 39 s (bands at 946 k-points) on 16 vCPUs (AMD EPYC), summing to 18 min.", "BoltzTraP2, band interpolation and Boltzmann transport, 4 runs (11 atoms, 5 bands): from 3 s (128 irreducible k-points) to 26 s (2,575 irreducible k-points) on 4 vCPUs (AMD EPYC), summing to 38 s.", "BoltzTraP2, band interpolation and Boltzmann transport, 2 runs (11 atoms, 5 bands): 2.8 min (7,737 irreducible k-points) and 17 min (16,083 irreducible k-points) on 32 vCPUs (AMD EPYC).", "Together these used 15 vCPU-hours."]}}